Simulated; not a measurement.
{"formula": "SrAl2Si2O8", "space_group": "P2_1/c", "property": "effective masses", "method": {"name": "r²SCAN without spin–orbit coupling or phonons, as the bare bands' conductivity masses, averaged over each edge's carriers at 300 K", "program": "The DFT code and BoltzTraP2 26.3.1", "known_error": "We have no test on bands as narrow as its holes', whose masses depend strongly on the functional, and whose real carriers often hop as small polarons, while in our tests the electrons' masses of 12 semiconductors were 8% off HSE06's."}, "notes": ["A carrier's mass is the harmonic mean over directions.", "The distance to the next band is the least at one k-point, among the states within 0.1 eV of the edge.", "The remaining notes are on the crystal's structure and ground state.", "The gap in r²SCAN is typically 20 to 30% too narrow, by our tests."], "structure": {"cell": {"a": 8.347, "b": 9.39, "c": 8.904, "beta": 90.3}, "sites": [["Sr", "4e", 0.2495, 0.0882, 0.1098], ["Al", "4e", 0.0704, 0.6937, 0.0552], ["Al", "4e", 0.4313, 0.075, 0.7317], ["Si", "4e", 0.0607, 0.08, 0.7401], ["Si", "4e", 0.4438, 0.6998, 0.0607], ["O", "4e", 0.0065, 0.0745, 0.3104], ["O", "4e", 0.0565, 0.6309, 0.6241], ["O", "4e", 0.0594, 0.1905, 0.6004], ["O", "4e", 0.2402, 0.0755, 0.8127], ["O", "4e", 0.2662, 0.653, 0.0106], ["O", "4e", 0.4314, 0.1906, 0.5787], ["O", "4e", 0.446, 0.6353, 0.6203], ["O", "4e", 0.4897, 0.0928, 0.3077]], "relaxed_in": "r²SCAN", "starting_structure": "a calculated one from the Open Quantum Materials Database"}, "values": {"electron_mass_mₑ": 0.47, "electron_masses_by_direction_mₑ": {"at 7° from the normal to the ab plane": 0.46, "across that direction": 0.48}, "electron_density_of_states_mass_mₑ": 0.47, "effective_density_of_conduction_states_at_300_K_per_cm3": 8.1e+18, "conduction_bottom_at": "Γ", "distance_to_the_next_conduction_band_eV": 1.71, "hole_mass_mₑ": 13, "hole_masses_by_direction_mₑ": {"at 5° from c": 9.0, "along b": 15, "at 5° from the normal to the bc plane": 18}, "hole_density_of_states_mass_mₑ": 13, "effective_density_of_valence_states_at_300_K_per_cm3": 1.2e+21, "valence_top_at": "Γ", "distance_to_the_next_valence_band_eV": 0.0}, "ground_state": {"method": "r²SCAN", "program": "dft", "energy_above_hull_meV_per_atom": 0, "magnetic_order": "none"}, "run_times": {"this_property": ["r²SCAN single point with band energies, 6 runs (52 atoms, 16 k-points): from 8 s (bands at 1 k-point) to 2.4 min (bands at 120 k-points) on 16 vCPUs, summing to 7.3 min.", "BoltzTraP2, band interpolation and Boltzmann transport (52 atoms, 11 bands, 318 irreducible k-points): 3 s on 4 vCPUs (AMD EPYC).", "Together these used 1.9 vCPU-hours."]}}